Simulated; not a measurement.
{"formula": "SmNi9In2", "space_group": "P4/mbm", "property": "magnetic moments under pressure", "method": {"name": "r²SCAN, from cells of slightly less and more volume with the shape and atoms relaxed, at 0 K", "program": "our DFT code", "known_error": "In our tests of r²SCAN on three strongly magnetic metals, the net moment's fall with pressure was within 12% of the measured one in two of them, but three times too small in YFe₂, and in 29 crystals whose d ln m/d ln V was 1 or more, another meta-GGA found no magnetic order in half, and typically differed by a factor of two in the rest; none of those tests used our PAW files with 4f in the core."}, "notes": ["The remaining notes are on the crystal's structure and ground state.", "Sm is calculated as trivalent, with its 4f electrons held in the core, so their moment and levels are left out. Its PAW file is pslibrary's, regenerated with an added f projector that was set by agreement with VASP.", "r²SCAN can give a metal moments that are too large, or that the real one lacks, and can choose the wrong order."], "values": {"log_moment_slope_with_log_volume": 1.82, "hydrostatic_bulk_modulus_GPa": 154}, "structure": {"cell": {"a": 8.168, "c": 4.862}, "sites": [["Sm", "2a", 0, 0, 0], ["Ni", "2c", 0, 0.5, 0.5], ["Ni", "8j", 0.0653, 0.2077, 0.5], ["Ni", "8k", 0.176, 0.676, 0.2528], ["In", "4g", 0.3756, 0.8756, 0]], "relaxed_in": "r²SCAN", "starting_structure": "a calculated one from the Materials Project"}, "ground_state": {"method": "r²SCAN", "program": "our DFT code", "energy_above_hull_meV_per_atom": 0, "magnetic_order_without_4f_moments": "antiferromagnetic"}, "notes_on_the_results": {"notes": ["With 2% less and more volume (steps of 0.02 in ln V), and the shape and atoms relaxed, in the same magnetic order, the pressure changes by +3.22 and −2.92 GPa, which is a bulk modulus of 154 GPa. Each 1% of volume changes a by 0.31% and c by 0.38%.", "The integral of the spin density's size, which is 0.48 μB per atom, changes by −3.76% when squeezed and by +3.52% when stretched, so d ln m/d ln V is 1.82."]}, "run_times": {"this_property": ["Our DFT code, r²SCAN relaxation in a fixed cell, 5 runs (48 atoms, 150 k-points, spin-polarised): from 3.6 min (1 step) to 6.4 min (4 steps) on 16 vCPUs (Intel Xeon), summing to 26 min."]}}